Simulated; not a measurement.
{"material": "monolayer HfS₂ on Ti(0001)", "family": "contacts to monolayer semiconductors", "design": {"channel": "HfS2", "contact": "Ti", "face": null}, "system": "monolayer HfS₂ on Ti(0001)", "channel": "HfS₂", "contact": "Ti", "contact_structure": "hcp", "contact_face": "(0001)", "method": "One unstrained sheet on a slab of the contact, relaxed in r²SCAN+rVV10 by our DFT code, with 0.1 eV of Gaussian smearing, from a structure that the learned potential PET-MAD had chosen and relaxed. The free sheet's HSE06 band edges, with spin–orbit shifts from r²SCAN in VASP, are placed by the electrostatic potential at the sheet's innermost atoms. The values are the cells' weighted mean.", "check_against_measurements": {"summary": "Against published spectra of 18 monolayers on clean conductors (such as those of Bruix et al.), hole barriers were 0.20 eV off (root mean square, and 0.64 at worst), and the change from one channel to another 0.13 eV off, while three monolayer transistors' electron barriers (Xing et al. and Liu et al.) were 0.16 to 0.63 eV under the calculated ones. The change from one contact to another is much less sure: in those spectra it was 0.23 eV off, no better than predicting no change (0.20), and in devices, mostly of thicker flakes that were calculated as one sheet, it was 0.34 eV off against 0.42, a gain that rests on one laboratory's series, with only 5 of 14 large calculated changes measured at half their size or more. One more measured contact gave no result, as its relaxation didn't settle. A later comparison, with one spectrum each of MoSSe, WSSe, PtTe₂, phosphorene, arsenene and PbI₂ (such as that of Sakano et al.), was worse: their hole barriers were 0.38 eV off (0.73 for phosphorene), and a change of channel 0.41 eV, against 0.73 for predicting none. Beyond those, only the dichalcogenides of Mo and W, PtSe₂, InSe and GaSe were compared. The other properties, the metallic compounds and most of the other contacts weren't.", "properties": {"electron barrier": {"bar": "missed, with an error of 0.23 eV in a change of contact in spectra, against 0.20 for predicting no change, though it met the bar in devices and, over all the spectra, for a change of channel", "least_change_taken_as_resolved": "0.45 eV"}, "hole barrier": {"bar": "missed, with an error of 0.23 eV in a change of contact in spectra, against 0.20 for predicting no change, though it met the bar in devices and, over all the spectra, for a change of channel", "least_change_taken_as_resolved": "0.45 eV"}}, "failed": {"a barrier's change between two contacts, against spectra": "an error in a change of 0.23 eV, against a bar of 0.40 and 0.20 for predicting no change, though it beat that against devices"}}, "limits": "This is an ideal, clean and static contact to an undoped sheet, unlike a metal that is evaporated straight onto one. The free sheet's edges are moved rigidly, which leaves out the contact's screening of the gap and the mixing of their states. Barriers read from transistors can be far lower. Only pure Fe, Co and Ni have spin, and no charge density wave is looked for. The sheet can shift one thin slab's work function by up to about 0.3 eV.", "caution": "Some of these results are doubtful; see the notes after them.", "definitions": "The electron barrier is the sheet's conduction edge less the Fermi level, and the hole barrier the Fermi level less its valence edge. The spacing is between the two facing planes of atoms. The work of separation parts the two without letting either relax.", "free_sheet": {"structure": "1T", "lattice_A": [3.633, 3.633], "ionisation_energy_eV": 6.946, "electron_affinity_eV": 4.893}, "values": {"electron_barrier_eV": 0.604, "hole_barrier_eV": 1.449, "work_function_of_slab_underside_eV": 4.705, "vacuum_level_change_on_adding_sheet_eV": 0.234, "rigid_work_of_separation_J_per_m2": 3.522, "spacing_between_outer_planes_A": 1.814}, "cells": [{"contact_thickness": "4 planes", "contact_strains": [-0.0138, -0.0138], "area_A2": 137.18, "weight": 0.5, "values": {"electron_barrier_eV": 0.606, "hole_barrier_eV": 1.447, "work_function_of_slab_underside_eV": 4.706, "vacuum_level_change_on_adding_sheet_eV": 0.232, "rigid_work_of_separation_J_per_m2": 3.499, "spacing_between_outer_planes_A": 1.812}, "largest_force_eV_per_A": 0.02, "structure_from_learned_potential": {"cell_A": [[0.0, 12.586, 0.0], [-10.9, -6.293, 0.0], [0.0, 0.0, 26.059]], "symbols": ["Hf", "S", "S", "Hf", "S", "S", "Hf", "S", "S", "Hf", "S", "S", "Hf", "S", "S", "Hf", "S", "S", "Hf", "S", "S", "Hf", "S", "S", "Hf", "S", "S", "Hf", "S", "S", "Hf", "S", "S", "Hf", "S", "S", "Ti", "Ti", "Ti", "Ti", "Ti", "Ti", "Ti", "Ti", "Ti", "Ti", "Ti", "Ti", "Ti", "Ti", "Ti", "Ti", "Ti", "Ti", "Ti", "Ti", "Ti", "Ti", "Ti", "Ti", "Ti", "Ti", "Ti", "Ti", "Ti", "Ti", "Ti", "Ti", "Ti", "Ti", "Ti", "Ti", "Ti", "Ti", "Ti", "Ti", "Ti", "Ti", "Ti", "Ti", "Ti", "Ti", "Ti", "Ti", "Ti", "Ti", "Ti", "Ti", "Ti", "Ti", "Ti", "Ti", "Ti", "Ti", "Ti", "Ti", "Ti", "Ti", "Ti", "Ti", "Ti", "Ti", "Ti", "Ti", "Ti", "Ti", "Ti", "Ti", "Ti", "Ti", "Ti", "Ti"], "positions_A": [[-19.597, -2.264, 17.642], [-19.426, -0.079, 18.803], [-18.152, -1.21, 15.731], [-15.805, -2.027, 16.682], [-15.956, -0.231, 18.491], [-13.695, -0.756, 15.678], [-17.687, 1.003, 17.067], [-17.765, 2.968, 18.634], [-15.71, 1.932, 15.697], [-19.508, 3.882, 17.07], [-19.581, 5.929, 18.8], [-17.9, 5.271, 15.7], [-14.038, 0.951, 17.53], [-14.299, 3.056, 18.801], [-12.146, 1.999, 15.972], [-16.103, 4.022, 17.067], [-15.903, 6.142, 18.487], [-13.958, 4.73, 15.728], [-17.89, 7.211, 17.531], [-17.567, 9.388, 18.653], [-16.581, 8.363, 15.679], [-10.489, 0.87, 17.634], [-10.505, 2.964, 19.059], [-8.842, 2.032, 15.974], [-12.325, 4.004, 17.64], [-12.526, 6.228, 18.654], [-10.521, 4.879, 15.976], [-14.424, 7.171, 16.678], [-14.14, 9.26, 18.049], [-12.134, 7.602, 15.684], [-10.481, 7.042, 17.533], [-10.548, 9.294, 18.493], [-8.797, 7.999, 15.7], [-12.185, 10.062, 16.688], [-12.313, 12.166, 18.649], [-10.296, 11.673, 15.724], [-9.824, -3.409, 13.904], [-6.867, -3.324, 14.533], [-8.657, -1.072, 13.886], [-10.442, 1.264, 14.222], [-5.472, -0.722, 13.899], [-7.438, 1.409, 14.047], [-9.058, 3.872, 14.222], [-2.593, -0.118, 13.876], [-4.394, 1.867, 13.769], [-6.237, 3.956, 13.882], [-7.928, 6.583, 13.889], [0.217, 0.114, 14.048], [-1.712, 2.52, 13.772], [-3.617, 4.516, 13.774], [-5.319, 6.758, 13.891], [-0.884, 5.072, 13.876], [-2.485, 7.391, 14.045], [-4.022, 9.692, 13.886], [-1.104, 10.065, 14.222], [-9.944, -1.987, 11.62], [-7.075, -1.656, 11.62], [-8.796, 0.662, 11.62], [-10.517, 2.981, 11.62], [-5.928, 0.994, 11.62], [-7.649, 3.312, 11.62], [-9.37, 5.63, 11.62], [-3.06, 1.325, 11.62], [-4.781, 3.643, 11.62], [-6.502, 5.962, 11.62], [-8.223, -4.306, 11.62], [-0.191, 1.656, 11.62], [-1.912, 3.974, 11.62], [-3.633, 6.293, 11.62], [-5.354, 8.611, 11.62], [-0.765, 6.624, 11.62], [-2.486, 8.943, 11.62], [-4.207, -1.325, 11.62], [-1.339, 11.592, 11.62], [-9.752, -3.643, 9.203], [-6.884, -3.312, 9.203], [-8.605, -0.994, 9.203], [-10.326, 1.325, 9.203], [-5.737, -0.662, 9.203], [-7.458, 1.656, 9.203], [-9.179, 3.974, 9.203], [-2.868, -0.331, 9.203], [-4.589, 1.987, 9.203], [-6.31, 4.306, 9.203], [-8.031, 6.624, 9.203], [0.0, 0.0, 9.203], [-1.721, 2.318, 9.203], [-3.442, 4.637, 9.203], [-5.163, 6.955, 9.203], [-0.574, 4.968, 9.203], [-2.295, 7.287, 9.203], [-4.016, 9.605, 9.203], [-1.147, 9.936, 9.203], [-9.944, -1.987, 7.0], [-7.075, -1.656, 7.0], [-8.796, 0.662, 7.0], [-10.517, 2.981, 7.0], [-5.928, 0.994, 7.0], [-7.649, 3.312, 7.0], [-9.37, 5.63, 7.0], [-3.06, 1.325, 7.0], [-4.781, 3.643, 7.0], [-6.502, 5.962, 7.0], [-8.223, -4.306, 7.0], [-0.191, 1.656, 7.0], [-1.912, 3.974, 7.0], [-3.633, 6.293, 7.0], [-5.354, 8.611, 7.0], [-0.765, 6.624, 7.0], [-2.486, 8.943, 7.0], [-4.207, -1.325, 7.0], [-1.339, 11.592, 7.0]]}, "structure_after_dft": {"cell_A": [[0.0, 12.586, 0.0], [-10.9, -6.293, 0.0], [0.0, 0.0, 26.059]], "symbols": ["Hf", "S", "S", "Hf", "S", "S", "Hf", "S", "S", "Hf", "S", "S", "Hf", "S", "S", "Hf", "S", "S", "Hf", "S", "S", "Hf", "S", "S", "Hf", "S", "S", "Hf", "S", "S", "Hf", "S", "S", "Hf", "S", "S", "Ti", "Ti", "Ti", "Ti", "Ti", "Ti", "Ti", "Ti", "Ti", "Ti", "Ti", "Ti", "Ti", "Ti", "Ti", "Ti", "Ti", "Ti", "Ti", "Ti", "Ti", "Ti", "Ti", "Ti", "Ti", "Ti", "Ti", "Ti", "Ti", "Ti", "Ti", "Ti", "Ti", "Ti", "Ti", "Ti", "Ti", "Ti", "Ti", "Ti", "Ti", "Ti", "Ti", "Ti", "Ti", "Ti", "Ti", "Ti", "Ti", "Ti", "Ti", "Ti", "Ti", "Ti", "Ti", "Ti", "Ti", "Ti", "Ti", "Ti", "Ti", "Ti", "Ti", "Ti", "Ti", "Ti", "Ti", "Ti", "Ti", "Ti", "Ti", "Ti", "Ti", "Ti", "Ti", "Ti"], "positions_A": [[-19.58, -2.227, 17.655], [-19.425, -0.036, 18.727], [-18.192, -1.223, 15.735], [-15.797, -1.998, 16.651], [-16.032, -0.218, 18.466], [-13.687, -0.769, 15.698], [-17.677, 1.06, 16.899], [-17.784, 2.981, 18.496], [-15.566, 1.894, 15.654], [-19.502, 3.849, 16.898], [-19.577, 5.91, 18.726], [-17.952, 5.448, 15.653], [-14.122, 0.922, 17.542], [-14.351, 3.069, 18.727], [-12.135, 2.001, 15.978], [-16.174, 4.035, 16.9], [-15.89, 6.099, 18.466], [-13.939, 4.729, 15.735], [-17.832, 7.182, 17.543], [-17.595, 9.391, 18.646], [-16.584, 8.405, 15.699], [-10.497, 0.848, 17.655], [-10.518, 2.981, 19.01], [-8.859, 2.07, 15.979], [-12.375, 4.029, 17.655], [-12.53, 6.233, 18.646], [-10.558, 4.872, 15.979], [-14.465, 7.191, 16.652], [-14.151, 9.274, 18.038], [-12.181, 7.601, 15.699], [-10.499, 7.132, 17.542], [-10.531, 9.356, 18.465], [-8.936, 7.895, 15.653], [-12.19, 10.044, 16.651], [-12.328, 12.199, 18.645], [-10.321, 11.73, 15.735], [-9.795, -3.462, 13.828], [-6.885, -3.312, 14.42], [-8.693, -1.067, 13.86], [-10.433, 1.287, 14.23], [-5.558, -0.716, 13.828], [-7.448, 1.464, 14.035], [-9.092, 3.901, 14.23], [-2.698, -0.146, 13.852], [-4.435, 1.903, 13.767], [-6.235, 4.065, 13.852], [-7.923, 6.586, 13.859], [0.162, 0.104, 14.035], [-1.726, 2.494, 13.766], [-3.591, 4.544, 13.766], [-5.298, 6.826, 13.83], [-0.819, 5.023, 13.851], [-2.465, 7.375, 14.034], [-4.036, 9.718, 13.86], [-1.127, 10.049, 14.23], [-9.944, -1.987, 11.638], [-7.075, -1.656, 11.638], [-8.796, 0.662, 11.638], [-10.517, 2.981, 11.638], [-5.928, 0.994, 11.638], [-7.649, 3.312, 11.638], [-9.37, 5.63, 11.638], [-3.06, 1.325, 11.638], [-4.781, 3.643, 11.638], [-6.502, 5.962, 11.638], [-8.223, -4.306, 11.638], [-0.191, 1.656, 11.638], [-1.912, 3.974, 11.638], [-3.633, 6.293, 11.638], [-5.354, 8.611, 11.638], [-0.765, 6.624, 11.638], [-2.486, 8.943, 11.638], [-4.207, -1.325, 11.638], [-1.339, 11.592, 11.638], [-9.752, -3.643, 9.222], [-6.884, -3.312, 9.222], [-8.605, -0.994, 9.222], [-10.326, 1.325, 9.222], [-5.737, -0.662, 9.222], [-7.458, 1.656, 9.222], [-9.179, 3.974, 9.222], [-2.868, -0.331, 9.222], [-4.589, 1.987, 9.222], [-6.31, 4.306, 9.222], [-8.031, 6.624, 9.222], [0.0, 0.0, 9.222], [-1.721, 2.318, 9.222], [-3.442, 4.637, 9.222], [-5.163, 6.955, 9.222], [-0.574, 4.968, 9.222], [-2.295, 7.287, 9.222], [-4.016, 9.605, 9.222], [-1.147, 9.936, 9.222], [-9.944, -1.987, 7.041], [-7.075, -1.656, 7.041], [-8.796, 0.662, 7.041], [-10.517, 2.981, 7.041], [-5.928, 0.994, 7.041], [-7.649, 3.312, 7.041], [-9.37, 5.63, 7.041], [-3.06, 1.325, 7.041], [-4.781, 3.643, 7.041], [-6.502, 5.962, 7.041], [-8.223, -4.306, 7.041], [-0.191, 1.656, 7.041], [-1.912, 3.974, 7.041], [-3.633, 6.293, 7.041], [-5.354, 8.611, 7.041], [-0.765, 6.624, 7.041], [-2.486, 8.943, 7.041], [-4.207, -1.325, 7.041], [-1.339, 11.592, 7.041]]}}, {"contact_thickness": "5 planes", "contact_strains": [-0.0138, -0.0138], "area_A2": 137.18, "weight": 0.5, "values": {"electron_barrier_eV": 0.602, "hole_barrier_eV": 1.451, "work_function_of_slab_underside_eV": 4.703, "vacuum_level_change_on_adding_sheet_eV": 0.236, "rigid_work_of_separation_J_per_m2": 3.544, "spacing_between_outer_planes_A": 1.816}, "largest_force_eV_per_A": 0.027, "structure_from_learned_potential": {"cell_A": [[0.0, 12.586, 0.0], [-10.9, -6.293, 0.0], [0.0, 0.0, 28.415]], "symbols": ["Hf", "S", "S", "Hf", "S", "S", "Hf", "S", "S", "Hf", "S", "S", "Hf", "S", "S", "Hf", "S", "S", "Hf", "S", "S", "Hf", "S", "S", "Hf", "S", "S", "Hf", "S", "S", "Hf", "S", "S", "Hf", "S", "S", "Ti", "Ti", "Ti", "Ti", "Ti", "Ti", "Ti", "Ti", "Ti", "Ti", "Ti", "Ti", "Ti", "Ti", "Ti", "Ti", "Ti", "Ti", "Ti", "Ti", "Ti", "Ti", "Ti", "Ti", "Ti", "Ti", "Ti", "Ti", "Ti", "Ti", "Ti", "Ti", "Ti", "Ti", "Ti", "Ti", "Ti", "Ti", "Ti", "Ti", "Ti", "Ti", "Ti", "Ti", "Ti", "Ti", "Ti", "Ti", "Ti", "Ti", "Ti", "Ti", "Ti", "Ti", "Ti", "Ti", "Ti", "Ti", "Ti", "Ti", "Ti", "Ti", "Ti", "Ti", "Ti", "Ti", "Ti", "Ti", "Ti", "Ti", "Ti", "Ti", "Ti", "Ti", "Ti", "Ti", "Ti", "Ti", "Ti", "Ti", "Ti", "Ti", "Ti", "Ti", "Ti", "Ti", "Ti", "Ti", "Ti", "Ti", "Ti", "Ti", "Ti", "Ti", "Ti"], "positions_A": [[-13.514, 3.265, 19.041], [-13.664, 5.066, 20.845], [-11.405, 4.539, 18.036], [-9.891, 2.776, 19.049], [-10.018, 4.877, 21.004], [-8.002, 4.38, 18.078], [-11.744, 6.248, 19.887], [-12.005, 8.353, 21.158], [-9.853, 7.297, 18.331], [-13.81, 9.317, 19.424], [-13.609, 11.436, 20.846], [-11.668, 10.031, 18.081], [-8.193, 6.167, 19.991], [-8.21, 8.262, 21.415], [-6.547, 7.328, 18.332], [-10.031, 9.303, 19.997], [-10.235, 11.526, 21.01], [-8.228, 10.178, 18.334], [-12.127, 12.467, 19.04], [-11.846, 14.558, 20.409], [-9.84, 12.906, 18.042], [-4.695, 6.213, 19.886], [-4.37, 8.393, 21.004], [-3.382, 7.36, 18.034], [-6.403, 9.327, 19.997], [-6.232, 11.512, 21.157], [-4.957, 10.38, 18.083], [-8.188, 12.339, 19.89], [-8.253, 14.591, 20.852], [-6.507, 13.294, 18.054], [-4.494, 12.594, 19.42], [-4.572, 14.556, 20.99], [-2.511, 13.521, 18.05], [-6.314, 15.469, 19.426], [-6.386, 17.519, 21.157], [-4.707, 16.858, 18.056], [-9.71, -3.514, 16.585], [-6.763, -3.417, 16.585], [-8.379, -0.871, 16.417], [-10.315, 1.534, 16.13], [-5.634, -0.705, 16.247], [-7.536, 1.905, 16.273], [-9.501, 4.084, 16.238], [-3.033, -0.54, 16.256], [-4.572, 1.973, 16.892], [-6.361, 4.227, 16.244], [-8.151, 6.561, 16.584], [-0.204, 0.106, 16.413], [-1.728, 2.405, 16.242], [-3.161, 4.578, 16.273], [-5.142, 6.697, 16.41], [-0.286, 5.188, 16.238], [-2.092, 7.163, 16.126], [-3.943, 9.242, 16.242], [-1.33, 9.813, 16.131], [-9.944, -1.987, 13.972], [-7.075, -1.656, 13.972], [-8.796, 0.662, 13.972], [-10.517, 2.981, 13.972], [-5.928, 0.994, 13.972], [-7.649, 3.312, 13.972], [-9.37, 5.63, 13.972], [-3.06, 1.325, 13.972], [-4.781, 3.643, 13.972], [-6.502, 5.962, 13.972], [-8.223, -4.306, 13.972], [-0.191, 1.656, 13.972], [-1.912, 3.974, 13.972], [-3.633, 6.293, 13.972], [-5.354, 8.611, 13.972], [-0.765, 6.624, 13.972], [-2.486, 8.943, 13.972], [-4.207, -1.325, 13.972], [-1.339, 11.592, 13.972], [-9.752, -3.643, 11.614], [-6.884, -3.312, 11.614], [-8.605, -0.994, 11.614], [-10.326, 1.325, 11.614], [-5.737, -0.662, 11.614], [-7.458, 1.656, 11.614], [-9.179, 3.974, 11.614], [-2.868, -0.331, 11.614], [-4.589, 1.987, 11.614], [-6.31, 4.306, 11.614], [-8.031, 6.624, 11.614], [0.0, 0.0, 11.614], [-1.721, 2.318, 11.614], [-3.442, 4.637, 11.614], [-5.163, 6.955, 11.614], [-0.574, 4.968, 11.614], [-2.295, 7.287, 11.614], [-4.016, 9.605, 11.614], [-1.147, 9.936, 11.614], [-9.944, -1.987, 9.2], [-7.075, -1.656, 9.2], [-8.796, 0.662, 9.2], [-10.517, 2.981, 9.2], [-5.928, 0.994, 9.2], [-7.649, 3.312, 9.2], [-9.37, 5.63, 9.2], [-3.06, 1.325, 9.2], [-4.781, 3.643, 9.2], [-6.502, 5.962, 9.2], [-8.223, -4.306, 9.2], [-0.191, 1.656, 9.2], [-1.912, 3.974, 9.2], [-3.633, 6.293, 9.2], [-5.354, 8.611, 9.2], [-0.765, 6.624, 9.2], [-2.486, 8.943, 9.2], [-4.207, -1.325, 9.2], [-1.339, 11.592, 9.2], [-9.752, -3.643, 7.0], [-6.884, -3.312, 7.0], [-8.605, -0.994, 7.0], [-10.326, 1.325, 7.0], [-5.737, -0.662, 7.0], [-7.458, 1.656, 7.0], [-9.179, 3.974, 7.0], [-2.868, -0.331, 7.0], [-4.589, 1.987, 7.0], [-6.31, 4.306, 7.0], [-8.031, 6.624, 7.0], [0.0, 0.0, 7.0], [-1.721, 2.318, 7.0], [-3.442, 4.637, 7.0], [-5.163, 6.955, 7.0], [-0.574, 4.968, 7.0], [-2.295, 7.287, 7.0], [-4.016, 9.605, 7.0], [-1.147, 9.936, 7.0]]}, "structure_after_dft": {"cell_A": [[0.0, 12.586, 0.0], [-10.9, -6.293, 0.0], [0.0, 0.0, 28.415]], "symbols": ["Hf", "S", "S", "Hf", "S", "S", "Hf", "S", "S", "Hf", "S", "S", "Hf", "S", "S", "Hf", "S", "S", "Hf", "S", "S", "Hf", "S", "S", "Hf", "S", "S", "Hf", "S", "S", "Hf", "S", "S", "Hf", "S", "S", "Ti", "Ti", "Ti", "Ti", "Ti", "Ti", "Ti", "Ti", "Ti", "Ti", "Ti", "Ti", "Ti", "Ti", "Ti", "Ti", "Ti", "Ti", "Ti", "Ti", "Ti", "Ti", "Ti", "Ti", "Ti", "Ti", "Ti", "Ti", "Ti", "Ti", "Ti", "Ti", "Ti", "Ti", "Ti", "Ti", "Ti", "Ti", "Ti", "Ti", "Ti", "Ti", "Ti", "Ti", "Ti", "Ti", "Ti", "Ti", "Ti", "Ti", "Ti", "Ti", "Ti", "Ti", "Ti", "Ti", "Ti", "Ti", "Ti", "Ti", "Ti", "Ti", "Ti", "Ti", "Ti", "Ti", "Ti", "Ti", "Ti", "Ti", "Ti", "Ti", "Ti", "Ti", "Ti", "Ti", "Ti", "Ti", "Ti", "Ti", "Ti", "Ti", "Ti", "Ti", "Ti", "Ti", "Ti", "Ti", "Ti", "Ti", "Ti", "Ti", "Ti", "Ti", "Ti"], "positions_A": [[-13.502, 3.296, 18.999], [-13.739, 5.081, 20.812], [-11.393, 4.53, 18.048], [-9.899, 2.757, 18.999], [-10.028, 4.911, 20.994], [-8.025, 4.449, 18.088], [-11.825, 6.216, 19.892], [-12.056, 8.364, 21.073], [-9.839, 7.299, 18.319], [-13.877, 9.333, 19.241], [-13.595, 11.394, 20.813], [-11.639, 10.025, 18.088], [-8.199, 6.148, 19.998], [-8.222, 8.28, 21.355], [-6.565, 7.37, 18.319], [-10.08, 9.326, 19.999], [-10.237, 11.527, 20.994], [-8.264, 10.17, 18.319], [-12.167, 12.492, 19.0], [-11.856, 14.572, 20.39], [-9.885, 12.9, 18.048], [-4.634, 6.192, 19.891], [-4.403, 8.4, 20.993], [-3.39, 7.408, 18.047], [-6.388, 9.366, 19.998], [-6.232, 11.557, 21.072], [-5.003, 10.366, 18.087], [-8.209, 12.43, 19.892], [-8.235, 14.656, 20.812], [-6.648, 13.194, 18.006], [-4.482, 12.65, 19.239], [-4.59, 14.572, 20.837], [-2.365, 13.48, 18.005], [-6.309, 15.442, 19.241], [-6.379, 17.503, 21.072], [-4.754, 17.042, 18.006], [-9.742, -3.53, 16.561], [-6.791, -3.378, 16.561], [-8.452, -0.89, 16.378], [-10.337, 1.494, 16.115], [-5.626, -0.7, 16.219], [-7.494, 1.83, 16.171], [-9.412, 4.008, 16.207], [-3.001, -0.453, 16.174], [-4.589, 1.986, 16.734], [-6.397, 4.228, 16.22], [-8.136, 6.577, 16.561], [-0.167, 0.08, 16.379], [-1.745, 2.433, 16.219], [-3.272, 4.583, 16.174], [-5.15, 6.772, 16.377], [-0.427, 5.154, 16.207], [-2.142, 7.212, 16.115], [-3.928, 9.385, 16.206], [-1.288, 9.841, 16.115], [-9.944, -1.987, 13.971], [-7.075, -1.656, 13.971], [-8.796, 0.662, 13.971], [-10.517, 2.981, 13.971], [-5.928, 0.994, 13.971], [-7.649, 3.312, 13.971], [-9.37, 5.63, 13.971], [-3.06, 1.325, 13.971], [-4.781, 3.643, 13.971], [-6.502, 5.962, 13.971], [-8.223, -4.306, 13.971], [-0.191, 1.656, 13.971], [-1.912, 3.974, 13.971], [-3.633, 6.293, 13.971], [-5.354, 8.611, 13.971], [-0.765, 6.624, 13.971], [-2.486, 8.943, 13.971], [-4.207, -1.325, 13.971], [-1.339, 11.592, 13.971], [-9.752, -3.643, 11.646], [-6.884, -3.312, 11.646], [-8.605, -0.994, 11.646], [-10.326, 1.325, 11.646], [-5.737, -0.662, 11.646], [-7.458, 1.656, 11.646], [-9.179, 3.974, 11.646], [-2.868, -0.331, 11.646], [-4.589, 1.987, 11.646], [-6.31, 4.306, 11.646], [-8.031, 6.624, 11.646], [0.0, 0.0, 11.646], [-1.721, 2.318, 11.646], [-3.442, 4.637, 11.646], [-5.163, 6.955, 11.646], [-0.574, 4.968, 11.646], [-2.295, 7.287, 11.646], [-4.016, 9.605, 11.646], [-1.147, 9.936, 11.646], [-9.944, -1.987, 9.238], [-7.075, -1.656, 9.238], [-8.796, 0.662, 9.238], [-10.517, 2.981, 9.238], [-5.928, 0.994, 9.238], [-7.649, 3.312, 9.238], [-9.37, 5.63, 9.238], [-3.06, 1.325, 9.238], [-4.781, 3.643, 9.238], [-6.502, 5.962, 9.238], [-8.223, -4.306, 9.238], [-0.191, 1.656, 9.238], [-1.912, 3.974, 9.238], [-3.633, 6.293, 9.238], [-5.354, 8.611, 9.238], [-0.765, 6.624, 9.238], [-2.486, 8.943, 9.238], [-4.207, -1.325, 9.238], [-1.339, 11.592, 9.238], [-9.752, -3.643, 7.058], [-6.884, -3.312, 7.058], [-8.605, -0.994, 7.058], [-10.326, 1.325, 7.058], [-5.737, -0.662, 7.058], [-7.458, 1.656, 7.058], [-9.179, 3.974, 7.058], [-2.868, -0.331, 7.058], [-4.589, 1.987, 7.058], [-6.31, 4.306, 7.058], [-8.031, 6.624, 7.058], [0.0, 0.0, 7.058], [-1.721, 2.318, 7.058], [-3.442, 4.637, 7.058], [-5.163, 6.955, 7.058], [-0.574, 4.968, 7.058], [-2.295, 7.287, 7.058], [-4.016, 9.605, 7.058], [-1.147, 9.936, 7.058]]}}], "notes_on_the_results": {"notes": ["in the first cell, the contact's top atoms have rearranged, by up to 0.47 Å over the learned potential's relaxation and DFT's, while the slab's underside was held flat, so the barriers and the step in the vacuum level include any change that this makes in the contact", "in the second cell, the contact's top atoms have rearranged, by up to 0.43 Å over the learned potential's relaxation and DFT's, while the slab's underside was held flat, so the barriers and the step in the vacuum level include any change that this makes in the contact", "a bond in the sheet has changed by over 10%, so the barriers only say where the free sheet's edges would lie"]}, "run_times": ["starting structure from the learned potential PET-MAD, 2 runs (112 to 131 atoms): 56 to 101 s each on 16 vCPUs (Intel Xeon).", "r²SCAN+rVV10 relaxation in our DFT code, 2 runs (112 to 131 atoms): 1,051 to 1,715 s each on 60 vCPUs (AMD EPYC).", "r²SCAN+rVV10 single point in our DFT code, 2 runs (112 to 131 atoms): 258 to 262 s each on 60 vCPUs (AMD EPYC).", "r²SCAN+rVV10 single points on the whole and its two parts in our DFT code, 2 runs (112 to 131 atoms): 259 to 489 s each on 60 vCPUs (AMD EPYC)."]}